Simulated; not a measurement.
{"formula": "Mg2GeS4", "space_group": "I-42m", "property": "electric field gradients and quadrupole couplings", "method": {"name": "r²SCAN", "program": "dft", "known_error": "In our tests on 74 crystals, 83 quadrupole couplings of various elements lay typically 10% from the measured ones, and within 25% four times in five, though small ones can be far off."}, "notes": ["The gradients are for atoms at rest. Vzz is the tensor's principal value of largest size. A coupling is the size of eQVzz/h, for the isotope's tabulated quadrupole moment Q (Stone, IAEA, INDC(NDS)-0833, 2021).", "The remaining notes are on the crystal's structure and ground state.", "The gap in r²SCAN is typically 20 to 30% too narrow, by our tests."], "caution": "The crystal's structure or ground state is in some doubt; see the notes after the results.", "structure": {"cell": {"a": 5.933, "c": 9.574}, "sites": [["Mg", "4d", 0, 0.5, 0.25], ["Ge", "2a", 0, 0, 0], ["S", "8i", 0.2275, 0.2275, 0.1175]], "relaxed_in": "r²SCAN", "starting_structure": "a calculated one from the Alexandria database"}, "values": {"sites": {"Mg": {"Vzz_1e21_V_per_m2": 0.83, "asymmetry": 0.0, "Vzz_axis": "along c", "isotope": "25Mg", "quadrupole_coupling_size_MHz": 3.99, "highest_NQR_line_MHz": 1.2}, "Ge": {"Vzz_1e21_V_per_m2": 1.44, "asymmetry": 0.0, "isotope": "73Ge", "quadrupole_coupling_size_MHz": 6.81, "highest_NQR_line_MHz": 1.14}, "S": {"Vzz_1e21_V_per_m2": 14.1, "asymmetry": 0.36, "isotope": "33S", "quadrupole_coupling_size_MHz": 23.6, "highest_NQR_line_MHz": 12.1}}}, "ground_state": {"method": "r²SCAN", "program": "dft", "energy_above_hull_meV_per_atom": 58, "magnetic_order": "none"}, "notes_on_the_results": {"notes": ["The remaining notes are on the crystal's structure and ground state.", "The crystal lies 58 meV per atom above another structure of this formula, one from the Materials Project in space group Pnma."]}, "run_times": {"this_property": ["r²SCAN single point with electric field gradients (7 atoms, 245 k-points): 7 s on 4 vCPUs (AMD EPYC)."]}}